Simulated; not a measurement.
{"formula": "Ba2HfAs3", "space_group": "Cmcm", "property": "optical response and colour of a metal", "method": {"name": "r²SCAN+rVV10", "program": "dft", "known_error": "In our tests on 21 metals, its reflectance near 633 nm missed the measured one by 4 percentage points in the median, but by 19 to 28 in copper, TiN and AuAl₂, and in an earlier test by 38 in VN."}, "notes": ["The spectrum is that of independent particles, without local fields or spin–orbit coupling. The free electrons' damping isn't calculated, but taken as 0.1 eV. The transitions between bands are smeared by 0.1 eV, and their lifetimes, which would smooth peaks and dips, are left out.", "A reflectance is a flat surface's at normal incidence, and the colour is that of its mirror reflection in daylight. They and ε are means over polarisations. The film is free-standing and has that mean ε, and the sunlight is AM1.5G. The sphere is far smaller than the wavelength, and a value for a range is a mean over photon energy. The dip is the lowest clear local minimum from 390 to 750 nm, and its place is only rough.", "The lowest plasmon is taken as the first energy at which ε₁ rises through zero with an ε₂ under 2, or under 5 if that zero is sharp. The strongest peak of energy loss can lie far higher. Over 8 eV ε₁ often grazes zero, so the plasmon can be many eV wide, and another zero could have counted. Its energy hasn't been tested against measurement."], "caution": "Some of these results are doubtful; see the notes after them.", "values": {"unscreened_plasma_energy_of_free_electrons_eV": 2.76, "least_unscreened_plasma_energy_over_polarisations_eV": 0.41, "polarisation_of_plasmon_and_onset": "along c", "lowest_plasmon_eV": 10.63, "interband_onset_eV": null, "reflectance_percent": {"450 nm": 34, "550 nm": 32, "633 nm": 32, "650 nm": 32}, "permittivity_at_633_nm": {"ε1": 9.1, "ε2": 6.3}, "dip_in_reflectance": {"wavelength_nm": 510, "reflectance_percent": 30}, "interband_ε2": {"0.5 eV": 1.4, "0.75 eV": 0.56, "1 eV": 1.3, "1.25 eV": 5.9, "1.5 eV": 4.6, "2 eV": 6.5, "3 eV": 8.9, "5 eV": 8.5}, "colour_CIELAB": {"L*": 63, "a*": 3, "b*": -2, "C*": 3}, "sunlight_absorbed_by_an_opaque_piece_percent": 64, "daylight_through_a_10_nm_film_percent": 48, "width_of_hyperbolic_range_eV": 0.72, "absorption_of_a_small_sphere_in_water_um2_per_um3": {"400 to 700 nm": 11, "700 to 1350 nm": 6.8}, "mean_interband_ε2_from_800_to_2500_nm": 2.8}, "structure": {"cell": {"a": 12.665, "b": 9.236, "c": 6.146}, "sites": [["Ba", "8g", 0.1494, 0.1674, 0.25], ["Hf", "4c", 0, 0.5976, 0.25], ["As", "4c", 0, 0.8696, 0.25], ["As", "8e", 0.3442, 0, 0]], "relaxed_in": "r²SCAN+rVV10", "starting_structure": "a calculated one from the Alexandria database"}, "ground_state": {"method": "r²SCAN+rVV10", "program": "dft", "energy_above_hull_meV_per_atom": 8, "magnetic_order": "none"}, "notes_on_the_results": {"notes": ["The free electrons' plasma energy is 2.76 eV (0.5 along a, 0.4 along b and 4.7 along c). The plasmon is given for light polarised along c, where the crystal conducts best. That polarisation's ε₁ first rises through zero at 1.63 eV, but with an ε₂ of 5.6 that is too damped to count as a plasmon. The lowest zero that is sharp, or has little loss, is the plasmon at 10.63 eV.", "Up to 8 eV, the mean ε₂ of the transitions between bands has local peaks of 1.6 at 0.4 eV, 10 at 3.8 eV and 8.6 at 4.9 eV. For light polarised along c, the ε₂ of the transitions between bands is already over 1 at 0.3 eV, the lowest energy that is looked at, so no onset is given. A clear window, in which it stays under 1 just above the plasmon, is looked for only where the plasmon lies under 5 eV.", "At 633 nm, depending on the polarisation, it reflects 32% along a, 35% along b and 29% along c, a contrast of 6 points.", "Between 0.5 and 5 eV, a small sphere of it in water absorbs with its most prominent peak at 1.03 eV, where its cross-section for each volume is 7.5 μm² per μm³ and ε is −4.2 + 5.1i for the polarisation that absorbs most. By 5 eV that cross-section has risen further, to 48. The sphere's plasmon needs ε₁ near −3.5 and a small ε₂.", "From 0.3 eV, the lowest energy that is looked at, to 1.02 eV the crystal is hyperbolic: ε₁ is negative for one polarisation and positive for another, and in both larger in size than ε₂. The loss matters least at 0.72 eV, where ε is 11 + 0.21i along a, 11 + 0.47i along b and −31 + 7.1i along c. Its upper end is set by the negative ε₁, and just beyond it ε is −4.2 + 5.1i along c.", "Its free electrons move almost only along one direction. Such a metal often opens a gap by a Peierls distortion, which needs a larger cell or less symmetry than the relaxation allows."]}, "run_times": {"this_property": ["r²SCAN+rVV10 single point with independent-particle optics (12 atoms, 192 k-points, 96-point k-mesh for the optics, 219 bands, k·p interpolation between the k-points): 52 s on 16 vCPUs (AMD EPYC)."]}}